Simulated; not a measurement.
{"material": "amorphous SiO₂/largely crystalline HfO₂ with an oxide layer of 75% Eu and 25% Ga", "family": "dipole layers between amorphous silica and largely crystalline hafnia", "design": {"dopant": "Ga", "codopant": "Eu", "share": 75}, "added_cations_1e14_per_cm2": {"Eu": 5.44, "Ga": 1.81}, "method": "Learned potentials made this structure. NEP89 quenched the two films, and PET-MAD relaxed them, and then, with every mass set to 25 u, melted the middle of the stack at 5000 K, held it at 3200 K for 4.5 ps, cooled it to 1400 K in 9 ps and then to 100 K, and relaxed it. r²SCAN in VASP at 420 eV (PAW, Γ point, dipole correction) then relaxed it for up to 12 steps, towards 0.12 eV/Å. Atoms tagged 0 stayed where the potentials put them, and those tagged 2 moved as one body. A threshold shift is the vacuum step of a blank, which is the same stack with a layer of HfO₂, less this stack's. The learned potential is poor for open 4f shells, so it melted Y in place of Eu, and only the DFT relaxation tells the two apart. There Eu is trivalent, with its 4f electrons held in the core, so their levels are left out of the gap. Our DFT code has no PAW file of Eu, Gd or Yb with 4f in the core, so VASP calculated these cells. The undoped ones are our DFT code's.", "check_against_measurements": "This method missed its check: for six elements, differences between mean shifts were 0.32 V off, where 0.25 was allowed and predicting no change gives 0.44. That supports a large change's direction, and not its size. The other quantities are unchecked. No measured shift was compared for Eu. No measured shift was compared for Ga.", "limits": "There is no silicon channel, gate metal or fixed charge, and the layer was put at the interface by hand. The potentials have no explicit long-range electrostatics. PET-MAD's energies favour large dipoles more than r²SCAN's do, so it probably exaggerates differences between layers. The slab's free faces can set its gap. The melt's height is fixed by an assumed volume for each oxide, which the added thickness mostly repeats.", "note": "This is one small glass. Its step scatters from glass to glass by 0.6 to 1.2 V, depending on the layer, so only the mean of many is a prediction. A state's shares are of its weight inside VASP's PAW spheres, and another division would give other shares.", "zero_of_the_shifts": "The blank only adds HfO₂ to HfO₂, which should shift nothing, yet its vacuum step lies 0.26 ± 0.05 V from that of the stack with no layer, for an unknown cause. So the zero of these shifts is unsure by about that much, and those from the blank were mostly more negative than the measured ones.", "threshold_shift_of_all_cells_V": {"mean": -0.338, "standard_error": 0.074, "cells": 128, "mean_from_the_stack_with_no_layer": -0.073}, "r2SCAN": {"vacuum_step_hafnia_less_silica_eV": -0.126, "slab_gap_eV": 3.54, "highest_filled_state_shares": {"O": 0.91, "Si": 0.0, "Hf": 0.07, "Ga": 0.0, "Eu": 0.02}, "lowest_empty_state_shares": {"O": 0.55, "Si": 0.39, "Hf": 0.0, "Ga": 0.01, "Eu": 0.05}, "threshold_shift_V": -0.88, "largest_force_left_eV_per_angstrom": 0.166, "dopants": {"Eu": {"effective_coordination_number": 5.42, "oxygen_bond_angstrom": 2.313, "share_of_its_oxygens_on_Si": 0.52, "share_of_its_oxygens_on_Hf": 0.48}, "Ga": {"effective_coordination_number": 4.39, "oxygen_bond_angstrom": 1.905, "share_of_its_oxygens_on_Si": 0.22, "share_of_its_oxygens_on_Hf": 0.44}}, "Si_O_Si_bridges": 40, "oxygens_on_one_Si": 15, "O_O_bonds": 0}, "structure_from_the_learned_potentials": {"cell_angstrom": [10.5, 10.5, 29.0], "elements": "O Si O Si O O O O O O Si O Si O O O O Si O Si O O O Si O O Si O O O O Si Si Si O O Si O Si O O O O O O O Si Si Si O Si O Si Si O Si O O O O Si O Si Si O O O O O O Si O O Hf O O Hf Hf Hf Hf O Hf O O Hf O Hf Hf Hf Hf O Hf O O O Hf O O Hf Hf O O O O O O O O O O O Hf Hf O O O O O Hf O Hf Hf O Hf Hf O O O Hf O O O O O O O Hf O O O O O O O O O Ga O O O O O Eu Eu Eu Eu O Eu O Eu Ga O O O", "tags": "01110011101001001010010001100110000011100011000111010000011110111111101121121222211212222111122112211222212212121121222121121112222112111112121111111111111111111111", "positions_angstrom": [[3.092, 1.121, 7.533], [1.0, 9.287, 10.601], [5.094, 5.958, 9.973], [6.161, 9.25, 11.057], [2.183, 6.984, 5.742], [3.866, 6.94, 7.782], [1.724, 10.127, 9.358], [10.432, 10.218, 11.301], [2.863, 1.075, 12.438], [9.058, 6.115, 8.451], [3.417, 10.035, 12.233], [5.565, 9.463, 7.374], [1.804, 0.98, 8.498], [6.606, 6.474, 14.397], [3.583, 2.873, 5.719], [0.832, 9.074, 6.38], [1.885, 2.44, 9.463], [8.568, 6.41, 6.94], [0.203, 7.872, 10.186], [7.041, 9.083, 7.936], [3.903, 4.361, 8.016], [2.3, 9.036, 11.556], [1.005, 6.893, 8.053], [4.42, 4.039, 6.502], [9.868, 6.897, 6.051], [6.574, 3.887, 14.101], [7.037, 2.437, 14.712], [9.535, 0.22, 5.372], [8.294, 2.97, 8.001], [0.693, 2.146, 13.6], [4.755, 10.088, 11.239], [8.001, 0.454, 5.905], [0.483, 0.132, 6.107], [3.167, 1.306, 5.928], [6.786, 10.088, 5.167], [8.024, 4.979, 6.318], [2.913, 5.255, 13.468], [6.645, 5.408, 12.036], [7.296, 5.231, 13.527], [7.524, 7.674, 7.182], [7.779, 2.079, 5.726], [0.487, 0.898, 7.554], [6.8, 9.026, 9.545], [5.733, 7.806, 11.705], [7.997, 10.326, 7.434], [5.934, 3.531, 6.708], [3.774, 6.914, 6.138], [9.522, 3.047, 8.982], [2.338, 2.206, 13.492], [3.048, 2.064, 14.983], [7.532, 3.424, 6.65], [4.005, 6.053, 12.47], [3.947, 5.738, 8.889], [5.308, 9.598, 5.778], [4.627, 8.132, 5.426], [0.841, 7.464, 6.529], [4.285, 0.281, 5.36], [9.451, 2.441, 10.399], [7.356, 9.835, 11.954], [0.282, 5.133, 10.12], [1.433, 4.064, 9.412], [4.343, 5.45, 5.674], [10.48, 6.53, 9.277], [5.349, 6.258, 11.554], [0.272, 3.709, 8.203], [1.469, 5.963, 13.581], [2.791, 3.706, 12.969], [2.602, 5.192, 9.7], [8.425, 2.518, 15.491], [1.712, 0.873, 5.295], [7.148, 6.534, 15.999], [7.252, 1.486, 13.415], [3.748, 3.115, 21.826], [6.772, 8.486, 18.372], [5.788, 1.961, 15.678], [8.948, 8.362, 23.781], [10.449, 6.201, 14.93], [10.245, 3.111, 23.409], [2.334, 8.363, 22.308], [4.997, 3.111, 23.411], [6.469, 10.111, 22.019], [6.622, 1.464, 18.614], [8.39, 9.781, 17.975], [8.998, 6.61, 21.823], [9.484, 9.736, 19.787], [8.948, 1.364, 23.781], [10.245, 6.61, 23.409], [10.246, 10.11, 23.41], [7.582, 1.361, 22.305], [1.216, 4.889, 18.279], [6.097, 7.603, 16.629], [3.868, 3.173, 19.621], [0.755, 9.483, 18.126], [8.997, 10.11, 21.824], [3.699, 8.364, 23.784], [6.774, 4.735, 18.566], [7.997, 3.044, 18.275], [3.699, 4.868, 23.785], [2.333, 4.864, 22.309], [3.688, 6.738, 19.728], [5.712, 10.269, 18.014], [0.889, 4.861, 23.831], [3.699, 1.364, 23.784], [8.949, 4.863, 23.782], [1.22, 6.613, 22.02], [10.422, 4.694, 19.894], [8.999, 3.111, 21.823], [6.142, 8.36, 23.829], [7.918, 4.768, 20.222], [6.47, 3.111, 22.02], [7.682, 6.593, 18.416], [4.996, 10.11, 23.41], [1.318, 1.009, 18.248], [10.486, 6.442, 18.09], [6.141, 1.361, 23.832], [5.082, 8.242, 19.439], [1.22, 3.111, 22.022], [1.22, 10.113, 22.021], [7.583, 4.861, 22.306], [10.395, 1.073, 19.736], [2.332, 1.362, 22.309], [9.34, 6.486, 19.709], [10.371, 8.113, 20.212], [7.582, 8.362, 22.306], [4.031, 10.15, 19.616], [2.582, 6.578, 18.046], [5.055, 5.159, 19.513], [3.748, 10.112, 21.825], [4.996, 6.61, 23.409], [6.469, 6.611, 22.018], [3.748, 6.614, 21.825], [7.785, 8.494, 20.172], [6.619, 5.071, 16.548], [0.891, 8.362, 23.833], [7.859, 1.314, 20.164], [2.575, 1.484, 20.07], [9.4, 2.919, 19.723], [0.648, 4.807, 16.101], [8.674, 7.063, 15.865], [0.891, 1.36, 23.833], [2.563, 4.851, 20.109], [6.141, 4.86, 23.831], [2.732, 8.517, 20.175], [5.13, 1.402, 19.967], [0.538, 0.814, 16.39], [3.712, 5.406, 14.9], [1.847, 8.125, 17.239], [3.2, 0.346, 17.891], [9.044, 10.134, 14.222], [8.89, 5.297, 13.771], [3.697, 9.478, 13.716], [0.325, 2.938, 18.072], [4.578, 7.711, 14.762], [9.765, 9.482, 16.17], [4.234, 0.144, 15.806], [9.438, 1.103, 12.42], [5.435, 3.086, 18.156], [4.384, 3.682, 16.125], [3.393, 8.644, 16.318], [10.465, 2.734, 15.72], [7.246, 10.121, 13.787], [0.721, 7.885, 15.73], [5.98, 9.546, 14.898], [2.913, 3.523, 17.829]]}, "structure_after_r2SCAN": {"cell_angstrom": [10.5, 10.5, 29.0], "elements": "O Si O Si O O O O O O Si O Si O O O O Si O Si O O O Si O O Si O O O O Si Si Si O O Si O Si O O O O O O O Si Si Si O Si O Si Si O Si O O O O Si O Si Si O O O O O O Si O O Hf O O Hf Hf Hf Hf O Hf O O Hf O Hf Hf Hf Hf O Hf O O O Hf O O Hf Hf O O O O O O O O O O O Hf Hf O O O O O Hf O Hf Hf O Hf Hf O O O Hf O O O O O O O Hf O O O O O O O O O Ga O O O O O Eu Eu Eu Eu O Eu O Eu Ga O O O", "tags": "01110011101001001010010001100110000011100011000111010000011110111111101121121222211212222111122112211222212212121121222121121112222112111112121111111111111111111111", "positions_angstrom": [[3.092, 1.121, 7.533], [1.114, 9.226, 10.566], [5.222, 5.894, 9.828], [6.372, 9.052, 11.024], [2.183, 6.984, 5.742], [3.866, 6.94, 7.782], [1.76, 10.091, 9.294], [10.669, 10.207, 11.349], [3.114, 0.897, 12.199], [9.058, 6.115, 8.451], [3.608, 9.84, 12.087], [5.565, 9.463, 7.374], [1.804, 0.98, 8.498], [6.916, 6.279, 14.138], [3.583, 2.873, 5.719], [0.832, 9.074, 6.38], [1.885, 2.439, 9.454], [8.568, 6.41, 6.94], [0.226, 7.851, 10.192], [7.041, 9.083, 7.936], [3.903, 4.361, 8.016], [2.486, 8.872, 11.376], [1.005, 6.893, 8.053], [4.42, 4.039, 6.502], [9.868, 6.897, 6.051], [6.785, 3.688, 13.882], [7.336, 2.214, 14.373], [9.535, 0.22, 5.372], [8.294, 2.97, 8.001], [1.091, 2.091, 13.46], [4.975, 9.875, 11.161], [8.001, 0.454, 5.905], [0.483, 0.132, 6.107], [3.167, 1.306, 5.928], [6.786, 10.088, 5.167], [8.024, 4.979, 6.318], [3.193, 5.036, 13.207], [6.892, 5.167, 11.788], [7.57, 5.015, 13.282], [7.524, 7.674, 7.182], [7.779, 2.079, 5.726], [0.487, 0.898, 7.554], [6.889, 8.878, 9.493], [5.999, 7.606, 11.672], [7.997, 10.326, 7.434], [5.934, 3.531, 6.708], [3.774, 6.914, 6.138], [9.575, 3.072, 8.911], [2.713, 2.071, 13.248], [3.562, 1.956, 14.658], [7.532, 3.424, 6.65], [4.263, 5.893, 12.283], [3.947, 5.738, 8.889], [5.308, 9.598, 5.778], [4.627, 8.132, 5.426], [0.841, 7.464, 6.529], [4.285, 0.281, 5.36], [9.57, 2.459, 10.324], [7.66, 9.568, 11.791], [0.283, 5.105, 10.093], [1.448, 4.064, 9.402], [4.343, 5.45, 5.674], [10.482, 6.52, 9.277], [5.606, 6.084, 11.397], [0.329, 3.737, 8.131], [1.736, 5.712, 13.277], [3.138, 3.527, 12.612], [2.613, 5.202, 9.707], [8.892, 2.316, 14.731], [1.712, 0.873, 5.295], [7.563, 6.378, 15.689], [7.287, 1.245, 13.088], [4.328, 2.931, 21.463], [7.334, 8.295, 18.072], [6.342, 1.725, 15.58], [9.528, 8.178, 23.417], [10.795, 6.036, 14.654], [10.825, 2.927, 23.045], [2.914, 8.179, 21.944], [5.577, 2.927, 23.047], [7.048, 9.927, 21.655], [7.17, 1.259, 18.246], [8.864, 9.688, 17.664], [9.577, 6.426, 21.46], [10.05, 9.619, 19.444], [9.528, 1.18, 23.417], [10.825, 6.426, 23.045], [10.826, 9.926, 23.046], [8.162, 1.177, 21.942], [1.861, 4.708, 18.004], [6.526, 7.386, 16.416], [4.457, 2.94, 19.332], [1.181, 9.391, 17.912], [9.577, 9.926, 21.46], [4.279, 8.18, 23.421], [7.374, 4.553, 18.25], [8.618, 2.849, 17.836], [4.278, 4.684, 23.421], [2.912, 4.68, 21.946], [4.318, 6.524, 19.378], [6.234, 10.04, 17.765], [1.469, 4.677, 23.468], [4.278, 1.18, 23.42], [9.528, 4.679, 23.418], [1.8, 6.429, 21.656], [10.958, 4.601, 19.476], [9.579, 2.927, 21.459], [6.722, 8.176, 23.465], [8.513, 4.548, 19.873], [7.05, 2.927, 21.656], [8.338, 6.405, 18.068], [5.576, 9.926, 23.046], [1.864, 0.856, 18.008], [11.357, 6.532, 17.91], [6.721, 1.177, 23.468], [5.696, 8.032, 19.174], [1.799, 2.927, 21.658], [1.8, 9.929, 21.657], [8.163, 4.677, 21.942], [10.933, 0.955, 19.475], [2.912, 1.178, 21.946], [9.957, 6.41, 19.404], [10.924, 8.02, 19.991], [8.162, 8.178, 21.942], [4.624, 9.913, 19.284], [3.328, 6.211, 17.653], [5.682, 5.006, 19.199], [4.328, 9.928, 21.462], [5.576, 6.426, 23.046], [7.049, 6.427, 21.655], [4.328, 6.43, 21.461], [8.395, 8.279, 19.818], [7.147, 4.888, 16.248], [1.47, 8.178, 23.469], [8.407, 1.179, 19.797], [3.128, 1.332, 19.772], [9.944, 2.784, 19.383], [0.99, 4.739, 15.925], [9.07, 6.942, 15.508], [1.47, 1.176, 23.469], [3.142, 4.656, 19.79], [6.721, 4.676, 23.467], [3.306, 8.297, 19.775], [5.689, 1.19, 19.62], [1.112, 0.698, 16.128], [3.952, 5.17, 14.652], [2.177, 7.769, 17.127], [3.724, 0.193, 17.65], [9.304, 10.065, 14.052], [9.162, 5.067, 13.514], [3.84, 9.29, 13.575], [0.93, 2.778, 17.843], [4.799, 7.474, 14.583], [10.292, 9.359, 15.863], [4.557, -0.027, 15.551], [9.67, 1.218, 12.4], [6.035, 2.93, 17.92], [4.913, 3.55, 15.86], [3.692, 8.443, 16.201], [10.816, 2.63, 15.575], [7.535, 9.903, 13.583], [1.151, 7.638, 15.422], [6.246, 9.282, 14.639], [3.458, 3.293, 17.568]]}, "run_times": ["melt and quench of 2 cells with the learned potential PET-MAD, 64 runs (164 atoms): 2,820 to 4,438 s each on 4 vCPUs (AMD EPYC, Intel Xeon).", "r²SCAN relaxation in VASP, 128 runs (164 atoms): 998 to 4,667 s each on 16 vCPUs (AMD EPYC, Intel Xeon).", "HSE06 single point in VASP, 4 runs (164 atoms): 1,735 to 1,908 s each on 16 vCPUs (AMD EPYC, Intel Xeon)."]}